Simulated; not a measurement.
{"formula": "Y5Al2Sb", "space_group": "I4/mcm", "property": "surface energy and work function", "of": {"face": "(1 1 0)", "terminations": ["half a plane of Y, with Y2Sb2 at 0.98 Å beneath it as cut", "half a plane of Y, with Al at 0.42 Å beneath it as cut"]}, "method": {"name": "r²SCAN on a slab", "program": "dft", "known_error": "In our r²SCAN tests on four faces of Fe and Ni, work functions were 0.25 to 1.0 eV too low, and Fe's mean surface energy matched measurement; other magnets' are untested."}, "notes": ["The slab was started in the crystal's magnetic order, and no other was tried at the face.", "The surface stress is rough: in our test on one face of a metal, it went from 0.8 to 1.9 N/m with the mesh and the thickness.", "The cut leaves half of one plane on each side, and a face that ends in a whole plane can have very different values.", "The cut breaks 13.0 Y–Y (3.45 to 3.85 Å), 11.7 Y–Al (3.07 to 3.15 Å) and 7.8 Y–Sb (3.31 Å) bonds per nm², for the two new faces together.", "The slab's two sides differ, so its energy and stress are their means, and any pair of numbers is in the order of the terminations.", "The slab is bare and stoichiometric. A learned potential (PET-OMat) chose its cut and starting positions, from which r²SCAN relaxed it, with its middle held. A reconstruction may have been missed, and no other thickness was tried.", "The values leave out spin–orbit coupling."], "caution": "The crystal's structure or ground state is in some doubt; see the notes after the results.", "structure": {"cell": {"a": 7.991, "c": 13.643}, "sites": [["Y", "4c", 0, 0, 0], ["Y", "16l", 0.163, 0.663, 0.1463], ["Al", "8h", 0.3738, 0.8738, 0], ["Sb", "4a", 0, 0, 0.25]], "relaxed_in": "r²SCAN", "starting_structure": "a calculated one from the Alexandria database", "slab": {"atoms": 64, "thickness_A": 11.3, "surface_cell": {"a": 11.3, "b": 13.64, "gamma": 90.0}}}, "values": {"mean_surface_energy_J_per_m2": 1.19, "work_function_eV": [2.95, 3.37], "mean_tensile_surface_stress_averaged_over_directions_N_per_m": 1.0, "outer_atoms_move_out_from_slab_middle_A": [{"Y": -0.26}, {"Y": -0.29}]}, "ground_state": {"method": "r²SCAN", "program": "dft", "energy_above_hull_meV_per_atom": 21, "magnetic_order": "ferromagnetic", "kind_of_order_is_decided_in_this_method": false}, "notes_on_the_results": {"notes": ["Another cut of this face gives 1.15 J/m², as the mean of its two sides.", "The remaining notes are on the crystal's structure and ground state.", "The crystal lies 21 meV per atom above another structure of this formula, one from our own calculations in space group Cmcm.", "The magnetic order is undecided, since the lowest states are too close to rank with confidence. DFT often gives a metal weak moments that the real one lacks, so this one's may not be real."]}, "run_times": {"this_property": ["The learned potential PET-OMat, first guess at the structure, which DFT may not use (16 atoms): 6 s on 4 vCPUs (Intel Xeon).", "The learned potential PET-OMat, screening and relaxations of candidate slabs, 3 runs (at most 96 atoms): from 47 s (1 face) to 3.2 min (13 faces) on 16 vCPUs (Intel Xeon), summing to 4.9 min.", "r²SCAN relaxation in a fixed cell, 6 runs (spin-polarised, cell with vacuum): from 96 s (32 atoms, 25 k-points, 5 steps) to 9.5 min (64 atoms, 15 k-points, 6 steps) on 16 vCPUs, summing to 31 min.", "r²SCAN single point, 12 runs (spin-polarised): from 78 s (16 atoms, 490 k-points) to 11 min (64 atoms, 28 k-points, cell with vacuum) on 16 vCPUs, summing to 64 min.", "Together these used 27 vCPU-hours.", "These runs were for 6 cuts of its faces together."]}}